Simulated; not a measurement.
{"formula": "CuAl2O4", "space_group": "Fd-3m", "property": "plasma frequency and Fermi velocity", "method": {"name": "r²SCAN", "program": "The DFT code and BoltzTraP2 26.3.1", "known_error": "In our tests on 28 metals, its plasma frequencies missed the measured ones by 13% in the median and were mostly too high, most of all in the magnets Fe and FeSn, at 1.7 and 2.6 times the measured."}, "notes": ["BoltzTraP2 interpolated the bands from 417 irreducible k-points. The sums over the Fermi surface are at 300 K, without spin–orbit coupling, averaged over magnetic domains. The plasma frequency is Drude's, unscreened. All electrons are taken to have one mean free path λ, which isn't calculated. Correlations that make electrons heavier are left out.", "These are the figures of the magnetic order that is given, and can change much with that order.", "The remaining notes are on the crystal's structure and ground state.", "A real form can lie above another if it is made at high pressure or temperature. DFT can also misrank two forms, as r²SCAN puts rutile above anatase, and hcp Co above bcc.", "Without a U, r²SCAN can turn an insulating oxide or halide with moments into a metal.", "r²SCAN can give a metal moments that are too large, or that the real one lacks, and can choose the wrong order."], "caution": "Some of these results are doubtful; see the notes after them.", "structure": {"origin_choice": 2, "cell": {"a": 8.081}, "sites": [["Cu", "8a", 0.125, 0.125, 0.125], ["Al", "16d", 0.5, 0.5, 0.5], ["O", "32e", 0.2643, 0.2643, 0.2643]], "relaxed_in": "r²SCAN", "starting_structure": "a calculated one from the Materials Project"}, "values": {"plasma_frequency_eV": 0.36, "rms_fermi_velocity_1e5_m_per_s": 1.0, "resistivity_times_mean_free_path_1e-16_ohm_m2": 402}, "ground_state": {"method": "r²SCAN", "program": "dft", "energy_above_hull_meV_per_atom": 74, "magnetic_order": "antiferromagnetic", "kind_of_order_is_decided_in_this_method": false}, "notes_on_the_results": {"notes": ["In this method it has few carriers, whose number rests on a slight overlap of the bands, so these figures are only rough.", "The remaining notes are on the crystal's structure and ground state.", "Another structure of this formula, one from the Materials Project in space group Cm, lies 8 meV per atom below the crystal.", "The magnetic order is undecided, since the lowest states are too close to rank with confidence.", "A distortion to a lower symmetry strains the crystal by up to 1.9% and shifts atoms by up to 0.05 Å, which is averaged out in the structure that is given."]}, "run_times": {"this_property": ["r²SCAN single point with band energies, 5 runs (14 atoms, 9×9×9 k-mesh, spin-polarised): from 21 s (bands at 65 k-points) to 52 s (bands at 417 k-points) on 16 vCPUs (AMD EPYC), summing to 3.2 min.", "BoltzTraP2, band interpolation and Boltzmann transport, 3 runs (14 atoms, 6 bands): from 4 s (65 irreducible k-points) to 5 s (417 irreducible k-points) on 4 vCPUs (AMD EPYC), summing to 13 s.", "Together these used 53 vCPU-minutes."]}}